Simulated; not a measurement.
{"formula": "Cd2AuGaTe4", "space_group": "I-42m", "property": "Mössbauer parameters", "of": {"nucleus": "197Au"}, "method": {"name": "r²SCAN+rVV10", "program": "dft", "known_error": "Those of linear gold(I) were 11 to 38% too small, and those of square-planar gold(III) up to 1.9 mm/s off, most of all where the measured one is near zero."}, "notes": ["Spin–orbit coupling is left out, which can move the gradients at and beside Au and Te. In our tests it moved some heavy elements' by next to nothing, and Bi's in Bi₂Se₃ by over half.", "The remaining notes are on the crystal's structure and ground state.", "The ground state's two gaps alone don't show whether spin–orbit coupling has inverted the bands.", "Without spin–orbit coupling, a narrow gap in r²SCAN+rVV10 of a compound of Sb, Te, Hg or Tl can be too wide as well as too narrow.", "With spin–orbit coupling a gap in r²SCAN+rVV10 is usually too narrow, unless the bands are inverted, so it needn't be nearer the real one than the gap without."], "structure": {"cell": {"a": 6.36, "c": 12.644}, "sites": [["Au", "2a", 0, 0, 0], ["Cd", "4d", 0, 0.5, 0.25], ["Ga", "2b", 0, 0, 0.5], ["Te", "8i", 0.2571, 0.2571, 0.1168]], "relaxed_in": "r²SCAN+rVV10", "starting_structure": "a guess, made by putting other elements into a known structure and scaling its cell"}, "values": {"sites": {"Au": {"isomer_shift_mm_per_s": null, "quadrupole_splitting_mm_per_s": 0.62, "Vzz_1e21_V_per_m2": 5.81, "asymmetry": 0, "Vzz_axis": "along c"}}}, "ground_state": {"method": "r²SCAN+rVV10", "program": "dft", "energy_above_hull_meV_per_atom": 42, "magnetic_order": "none"}, "notes_on_the_results": {"notes": ["The parameters are for atoms at rest. Velocities are for the γ ray of 77.3 keV. The splitting has the sign of eQVzz, for the ground level's tabulated quadrupole moment Q of +547 mb (Stone, IAEA, INDC(NDS)-0833, 2021).", "At Au the isomer shift comes out as −1.18 mm/s.", "By Löwdin's projections in the DFT code, Au's d orbitals hold 9.83 electrons, and dxy + dx²−y² − (dxz + dyz)/2 − dz² is +0.01, with z along the axis of Vzz. These counts move charge from anions to cations, so they compare only between sites with like neighbours, and to about 0.03 electron. A positive imbalance makes Vzz more positive, but uneven p orbitals, which aren't counted, often outweigh it.", "The isomer shift is against a source in Pt, from the density at the nucleus by a straight line that is fitted to the measured shifts of 12 sites. It misses those by nearly a fifth of their range, so the shift isn't given as a value."]}, "run_times": {"this_property": ["r²SCAN+rVV10 single point with electric field gradients (8 atoms, 147 k-points): 13 s on 4 vCPUs (Intel Xeon).", "r²SCAN+rVV10 single point (8 atoms, 147 k-points): 42 s on 4 vCPUs (Intel Xeon).", "Together these used 3.7 vCPU-minutes."]}}